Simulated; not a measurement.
{"formula": "Zr4InSiC2", "space_group": "P-6m2", "property": "electric field gradients and quadrupole couplings", "method": {"name": "r²SCAN", "program": "dft", "known_error": "In our tests on 74 crystals, 83 quadrupole couplings of various elements lay typically 10% from the measured ones, and within 25% four times in five, though small ones can be far off."}, "notes": ["The gradients are for atoms at rest. Vzz is the tensor's principal value of largest size. A coupling is the size of eQVzz/h, for the isotope's tabulated quadrupole moment Q (Stone, IAEA, INDC(NDS)-0833, 2021). A site's number counts its element's sites in the structure's order.", "Spin–orbit coupling is left out, which can move the gradients at and beside In. In our tests it moved some heavy elements' by next to nothing, and Bi's in Bi₂Se₃ by over half.", "At Zr1, Zr2, Si and C, a coarser mesh of k-points may change the gradient by up to a quarter, or by 0.04 × 10²¹ V/m² where it is small."], "structure": {"cell": {"a": 3.346, "c": 14.292}, "sites": [["Zr", "2g", 0, 0, 0.3523], ["Zr", "2h", "1/3", "2/3", 0.176], ["In", "1a", 0, 0, 0], ["Si", "1d", "1/3", "2/3", 0.5], ["C", "2i", "2/3", "1/3", 0.2623]], "relaxed_in": "r²SCAN", "starting_structure": "a calculated one from the Open Quantum Materials Database"}, "values": {"sites": {"Zr1": {"Vzz_1e21_V_per_m2": 1.16, "asymmetry": 0.0, "isotope": "91Zr", "quadrupole_coupling_size_MHz": 4.96, "highest_NQR_line_MHz": 1.49}, "Zr2": {"Vzz_1e21_V_per_m2": 4.64, "asymmetry": 0.0, "isotope": "91Zr", "quadrupole_coupling_size_MHz": 19.8, "highest_NQR_line_MHz": 5.93}, "In": {"Vzz_1e21_V_per_m2": -25.9, "asymmetry": 0.0, "Vzz_axis": "along c", "isotope": "115In", "quadrupole_coupling_size_MHz": 483, "highest_NQR_line_MHz": 80.5}, "Si": {"Vzz_1e21_V_per_m2": -8.89, "asymmetry": 0.0}, "C": {"Vzz_1e21_V_per_m2": 0.15, "asymmetry": 0.0}}}, "ground_state": {"method": "r²SCAN", "program": "dft", "energy_above_hull_meV_per_atom": 105, "magnetic_order": "none"}, "notes_on_the_results": {"notes": ["By Löwdin's projections, In's p orbital along the axis of Vzz holds 1.07 electrons, and the two across it 0.64 each on average. These counts move charge from anions to cations, so they compare only between sites with like neighbours, and to about 0.03 electron. In our tests such counts followed large changes of a gradient, but not always those of about 10%."]}, "run_times": {"this_property": ["r²SCAN single point with electric field gradients (8 atoms, 3,456 k-points): 16 s on 16 vCPUs (Intel Xeon).", "r²SCAN single point with electric field gradients (8 atoms, 1,805 k-points): 33 s on 4 vCPUs (Intel Xeon).", "r²SCAN single point (8 atoms, 900 k-points): 32 s on 4 vCPUs (Intel Xeon).", "Together these used 8.6 vCPU-minutes."]}}